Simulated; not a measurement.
{"formula": "La2Ni3RuSi4", "space_group": "P-4m2", "property": "orbital make-up of the electronic states", "method": {"name": "r²SCAN, with Löwdin's projections of the states", "program": "our DFT code", "known_error": "In our tests on 61 crystals, our DFT code and VASP agreed within 0.05 eV on a centre and 1 point on a share nine times in ten, but another choice of orbitals often changes a share by 10 to 60% of itself, and typically moves a centre by 0.1 eV, or by 0.3 for an early metal's d and 0.7 for a metal's p."}, "notes": ["Our DFT code projects the states on free atoms' orbitals, made orthogonal by Löwdin's method, and our own script averages over energy, so counts and shares are approximate.", "A shell's centre is the mean energy of the middle 80% of its filled states, over all its element's atoms, and its marks are the means around their 10% and 90% points. Its count includes its share of the bonds, so a formally empty shell has one too.", "Energies are from the Fermi level, and states are counted down to −12 eV, or −17 for La 5d and Si 3p. A shell may have gaps between its marks, so its centre is a mean and needn't be a level. Weight in a distant band can pull a mark far out, and the centre too.", "Densities of states are of both spins, and are converged to about 5%, except beside narrow peaks and in dips. Those at the Fermi level are averaged over about 0.1 eV, so beside a steep edge they take in its tail.", "The rest of the states lies in shells that aren't named, such as most elements' outer s, or in no orbital, as between the atoms. Most metals' empty p shells aren't projected on, so their neighbours' counts and shares take in part of that weight.", "The d shell of La is wide enough to take in part of the neighbours' states, so its weight in the filled states and at the Fermi level can be too high.", "The f shell of La is empty in the free atom, so its count is mixed in from other states, and its weight in the filled states and at the Fermi level depends much on the projection."], "structure": {"cell": {"a": 4.068, "c": 9.894}, "sites": [["La", "2g", 0, 0.5, 0.2597], ["Ni", "1a", 0, 0, 0], ["Ni", "2g", 0, 0.5, 0.6201], ["Ru", "1b", 0.5, 0.5, 0], ["Si", "1c", 0.5, 0.5, 0.5], ["Si", "1d", 0, 0, 0.5], ["Si", "2g", 0, 0.5, 0.8735]], "relaxed_in": "r²SCAN", "starting_structure": "a calculated one from the Alexandria database"}, "values": {"filled_shells": {"La 5d": {"electrons_per_atom": 2.4, "centre_eV": -2.98, "lower_mark_eV": -8.1, "upper_mark_eV": -0.4}, "La 4f": {"electrons_per_atom": 0.2, "centre_eV": -2.03, "lower_mark_eV": -5.3, "upper_mark_eV": -0.4}, "Ni 3d": {"electrons_per_atom": 8.8, "centre_eV": -2.3, "lower_mark_eV": -3.7, "upper_mark_eV": -1.2}, "Ru 4d": {"electrons_per_atom": 7.5, "centre_eV": -2.71, "lower_mark_eV": -5.1, "upper_mark_eV": -1.0}, "Si 3p": {"electrons_per_atom": 2.9, "centre_eV": -3.4, "lower_mark_eV": -7.4, "upper_mark_eV": -0.8}}, "states_at_the_fermi_level_per_eV_per_atom": 0.41, "mean_states_per_eV_per_atom_in_ranges_from_the_fermi_level": {"−1.5 to 0 eV": 0.68, "−0.3 to 0 eV": 0.39, "0 to 0.3 eV": 0.49, "0 to 1.5 eV": 0.46}, "shares_at_the_fermi_level_percent": {"La 5d": 28, "Si 3p": 25, "Ni 3d": 21, "Ru 4d": 14, "La 4f": 3, "the rest": 9}, "states_at_the_fermi_level_per_eV_per_atom_of_its_element": {"La 5d": 0.56, "La 4f": 0.056, "Ni 3d": 0.29, "Ru 4d": 0.58, "Si 3p": 0.26}}, "ground_state": {"method": "r²SCAN", "program": "our DFT code", "energy_above_hull_meV_per_atom": 5, "magnetic_order": "none"}, "notes_on_the_results": {"notes": ["Within 1.5 eV of the Fermi level the density of states, per eV and atom and averaged over about 0.1 eV, is highest (1.09) at the lower end of that range. Within 1.5 eV of the Fermi level it is lowest (0.33) at +0.95 eV."]}, "run_times": {"this_property": ["Our DFT code, r²SCAN single point with density of states (10 atoms, 324 k-points, 1,792-point k-mesh for the density of states): 27 s on 16 vCPUs (AMD EPYC)."]}}